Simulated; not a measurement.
{"formula": "CaPt4Si2", "space_group": "P4_2/mnm", "property": "relaxed structure and formation energy", "method": {"name": "r²SCAN", "program": "our DFT code", "known_error": "On alloys and other crystals with few anions or none in our tests, it missed measured formation enthalpies by 0.05 eV per atom and volumes by 1.5% on average. Its competing phases and elements may have used any of our builds. Put on one zero, their energies agreed within 0.13 meV per atom in nine of ten, but about one magnetic run in fifty ended in another state."}, "notes": ["A learned potential took the relaxation's first steps, and DFT finished it. No distortion of lower symmetry was looked for, except any that an order of spins or orbitals brings, so the crystal may be unstable against one.", "The values with spin–orbit coupling rest on a further run, with no atom moved. All the others leave it out. In our tests on six compounds, our DFT code and VASP differed by 0.01 eV per atom on average in the coupling's effect on the formation energy.", "The hull is built from a list of measured and predicted phases of these elements, in the same method. Most of those were relaxed by a learned potential and then loosely by DFT, which in a few left the potential's cell as it was.", "In our tests the cohesive energies of 22 transition metals missed by 0.4 eV per atom on average, and a compound carries its elements' errors in proportion.", "The states at the Fermi level are averaged over about 0.1 eV.", "The formation energy is relative to fcc Ca, fcc Pt and diamond Si.", "Our list of phases has no other structure of this formula, so none was compared."], "values": {"formation_energy_eV_per_atom": -0.922, "energy_above_hull_meV_per_atom": 50, "cohesive_energy_eV_per_atom": 5.8, "band_gap_eV": 0.0, "states_at_fermi_level_per_eV_per_atom": 0.43, "unenhanced_sommerfeld_coefficient_mJ_per_K2_per_mol_of_atoms": 1.01, "density_g_per_cm3": 12.69, "volume_Å3_per_atom": 16.38, "magnetic_order": "none", "formation_energy_with_spin_orbit_eV_per_atom": -0.896, "band_gap_with_spin_orbit_eV": 0.0, "states_at_fermi_level_with_spin_orbit_per_eV_per_atom": 0.43, "dimensions_of_bonding": 3, "is_polar": false, "nearest_neighbours_Å": {"Pt–Si": 2.46, "Ca–Si": 2.97}, "neighbours": {"Ca": "6 Si (2 at 2.97 and 4 at 3.16 Å), 8 Pt at 3.18 Å and 2 Ca at 3.78 Å [4 more Pt at 3.62 Å]", "Pt": "3 Si (1 at 2.46 and 2 at 2.47 Å), 6 Pt (1 at 2.73, 4 at 2.85 and 1 at 3.02 Å) and 2 Ca at 3.18 Å", "Si": "6 Pt (2 at 2.46 and 4 at 2.47 Å) and 3 Ca (1 at 2.97 and 2 at 3.16 Å)"}, "shortest_distances_of_other_pairs_Å": {"Si–Si": 3.78}, "lowest_mixture_of_other_formulas": [{"formula": "Ca3Pt23Si11", "space_group": "Fm-3m", "share_of_atoms": 0.587, "formation_energy_eV_per_atom": -0.909, "structure_is_by_analogy": true}, {"formula": "CaPt2Si", "space_group": "Cmcm", "share_of_atoms": 0.318, "formation_energy_eV_per_atom": -1.082, "structure_is_from": "our own calculations"}, {"formula": "CaPt3Si2", "space_group": "C2/m", "share_of_atoms": 0.095, "formation_energy_eV_per_atom": -0.988, "structure_is_by_analogy": true}], "energy_above_that_mixture_meV_per_atom": 50}, "structure": {"cell": {"a": 7.788, "c": 3.782}, "sites": [["Ca", "2a", 0, 0, 0], ["Pt", "8i", 0.18, 0.572, 0], ["Si", "4f", 0.2696, 0.2696, 0]], "relaxed_in": "r²SCAN", "before_relaxation": {"source": "a calculated one from the Open Quantum Materials Database", "space_group": "P4_2/mnm", "cell": {"a": 7.854, "c": 3.802}, "sites": [["Ca", "2a", 0, 0, 0], ["Pt", "8i", 0.1805, 0.5717, 0], ["Si", "4f", 0.2694, 0.2694, 0]]}}, "notes_on_the_results": {"notes": ["The relaxed crystal is itself among the listed phases, one from OQMD.", "No lower state came from starting with parallel spins."]}, "run_times": {"relaxation_and_ground_state": ["The learned potential PET-MAD, first guess at the structure, which DFT may not use (14 atoms): 17 s on 4 vCPUs (Intel Xeon).", "Our DFT code, r²SCAN single point, 5 runs (14 atoms): from 9 s (54 k-points, spin-polarised) to 35 s (400 k-points) on 4 vCPUs (Intel Xeon), summing to 1.7 min.", "Our DFT code, r²SCAN relaxation (14 atoms, 160 k-points, 5 steps): 24 s on 4 vCPUs (Intel Xeon 6975P-C).", "Our DFT code, r²SCAN relaxation (14 atoms, 400 k-points, 4 steps): 13 s on 16 vCPUs (AMD EPYC).", "Our DFT code, r²SCAN single point with band energies (14 atoms, 192 k-points, bands at 118 k-points): 48 s on 4 vCPUs (Intel Xeon).", "Our DFT code, r²SCAN single point with density of states (14 atoms, 108 k-points, 864-point k-mesh for the density of states): 36 s on 4 vCPUs (Intel Xeon 6975P-C).", "Our DFT code, r²SCAN+SOC single point with density of states (14 atoms, 108 k-points, 864-point k-mesh for the density of states): 62 s on 4 vCPUs (Intel Xeon 6975P-C).", "Together these used 23 vCPU-minutes."]}}